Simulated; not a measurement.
{"formula": "LiSbS2", "space_group": "R-3", "property": "large polarons", "method": {"name": "r²SCAN, by Fröhlich's model and Feynman's solution of it, from the band masses, the Born charges and the vibrations at Γ", "program": "dft", "known_error": "In our tests on six simple semiconductors and halides, the electrons' coupling lay within 20% of the value that follows from measurements in five (listed by Devreese, arXiv:cond-mat/0004497) and was half of it in CuCl (whose measured phonon we took from memory), and holes, edges of d or f bands and compounds of Pb, Bi or Po weren't tested."}, "notes": ["Spin–orbit coupling is left out. Where an edge is made of the levels of Sb, other than s levels, it can change that carrier's mass severalfold, and the other values change with the mass.", "Masses are in electron masses, at the polar phonons' energy from each band edge, and α is the Fröhlich coupling. The model leaves out short-range forces, which can trap a carrier whatever its α.", "Here k is in the reciprocal vectors of the cell that is given.", "The remaining notes are on the crystal's structure and ground state.", "A real form can lie above another if it is made at high pressure or temperature. DFT can also misrank two forms, as r²SCAN puts rutile above anatase, and hcp Co above bcc.", "The gap in r²SCAN is typically 20 to 30% too narrow, by our tests."], "caution": "The crystal's structure or ground state is in some doubt; see the notes after the results.", "structure": {"cell": {"a": 14.029, "c": 9.398}, "sites": [["Li", "18f", 0.0124, 0.4222, 0.1747], ["Sb", "18f", 0.0515, 0.8788, 0.8169], ["S", "18f", 0.0054, 0.5796, 0.338], ["S", "18f", 0.0477, 0.8714, 0.3168]], "relaxed_in": "r²SCAN", "starting_structure": "a calculated one from the Materials Project"}, "values": {"electron_frohlich_coupling": 1.85, "electron_polaron_binding_meV": 64, "electron_polaron_mass_m_e": 1.3, "hole_frohlich_coupling": 1.73, "hole_polaron_binding_meV": 60, "hole_polaron_mass_m_e": 1.2, "mean_longitudinal_polar_phonon_meV": 34}, "ground_state": {"method": "r²SCAN", "program": "dft", "energy_above_hull_meV_per_atom": 16, "magnetic_order": "none"}, "notes_on_the_results": {"notes": ["ε∞ is 7.22 and ε₀ is 21.7, and 1/ε∞ − 1/ε₀, as a mean over directions, is 0.0914. The longitudinal polar modes that screen most lie between 17 and 46 meV.", "Electrons, at a point near k = (0, 0, 0.12): the conductivity mass is 0.88, and α uses ⟨√m⟩² = 0.98. Summed over the polar modes, α is 1.85, and with a mean phonon of 34 meV the length √(ħ/2mω) is 10.7 Å. The polaron is bound by 64.3 meV, and its mass is 1.3. With the band's anisotropy, the coupling is taken to add to the polaron's mass as α = 2.13 would in a round band. By direction and band, the masses run from about 0.62 to 2.4 or more, so one mass stands for them only roughly.", "Holes, at a point near k = (0, 1, 0.09): the conductivity mass is 0.86, and α uses ⟨√m⟩² = 0.86. Summed over the polar modes, α is 1.73, and with a mean phonon of 34 meV the length √(ħ/2mω) is 11.4 Å. The polaron is bound by 60.0 meV, and its mass is 1.2.", "The remaining notes are on the crystal's structure and ground state.", "The crystal lies 16 meV per atom above another structure of this formula, one from our own calculations in space group Pnma."]}, "run_times": {"this_property": ["r²SCAN DFPT Γ-point phonons, permittivity and Born charges with their ground state (24 atoms, 3×3×3 k-mesh, further k-points of its own for the field's response): 77 s on 16 vCPUs (Intel Xeon).", "r²SCAN single point with band energies, 2 runs (24 atoms, 3×3×3 k-mesh, bands at 133 k-points): 20 to 29 s each on 16 vCPUs (Intel Xeon).", "Together these used 34 vCPU-minutes."]}}